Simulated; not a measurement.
{"formula": "Ni6AlB3", "space_group": "Cmc2_1", "property": "plasma frequency and Fermi velocity", "method": {"name": "r²SCAN", "program": "The DFT code and BoltzTraP2 26.3.1", "known_error": "In our tests on 28 metals, its plasma frequencies missed the measured ones by 13% in the median and were mostly too high, most of all in the magnets Fe and FeSn, at 1.7 and 2.6 times the measured."}, "notes": ["BoltzTraP2 interpolated the bands from 464 irreducible k-points. The sums over the Fermi surface are at 300 K, without spin–orbit coupling. The plasma frequency is Drude's, unscreened. All electrons are taken to have one mean free path λ, which isn't calculated. Correlations that make electrons heavier are left out."], "structure": {"cell": {"a": 7.816, "b": 9.356, "c": 5.213}, "sites": [["Ni", "4a", 0, 0.0182, 0], ["Ni", "4a", 0, 0.2293, 0.3151], ["Ni", "8b", 0.1671, 0.4602, 0.425], ["Ni", "8b", 0.2371, 0.2959, 0.058], ["Al", "4a", 0, 0.3047, 0.7505], ["B", "4a", 0, 0.4125, 0.1318], ["B", "8b", 0.1894, 0.1023, 0.233]], "relaxed_in": "r²SCAN", "starting_structure": "a calculated one from the Alexandria database"}, "values": {"plasma_frequency_eV": 2.63, "rms_fermi_velocity_1e5_m_per_s": 2.53, "resistivity_times_mean_free_path_1e-16_ohm_m2": 20.0, "lowest_plasma_frequency_eV": 2.6, "highest_plasma_frequency_eV": 2.65, "resistivity_times_mean_free_path_along_best_axis_1e-16_ohm_m2": 19.2, "resistivity_times_mean_free_path_along_worst_axis_1e-16_ohm_m2": 20.8}, "ground_state": {"method": "r²SCAN", "program": "dft", "energy_above_hull_meV_per_atom": 81, "magnetic_order": "none"}, "notes_on_the_results": {"notes": ["The plasma frequency is 2.65 eV along c, 2.64 along b and 2.60 along a, with a root mean square of 2.63. On their own k-mesh, these sums have 0.39 states per eV and atom at the Fermi level.", "The resistivity times λ is 19.2 × 10⁻¹⁶ Ω m² along a, 20.0 along c and 20.8 along b, with a harmonic mean of 20.0."]}, "run_times": {"this_property": ["r²SCAN single point with band energies, 5 runs (20 atoms, 240 k-points): from 21 s (bands at 80 k-points) to 2.1 min (bands at 464 k-points) on 16 vCPUs (Intel Xeon), summing to 5.5 min.", "BoltzTraP2, band interpolation and Boltzmann transport, 3 runs (20 atoms, 7 bands): from 3 s (80 irreducible k-points) to 3 s (464 irreducible k-points) on 4 vCPUs (Intel Xeon), summing to 9 s.", "Together these used 89 vCPU-minutes."]}}